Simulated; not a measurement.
{"formula": "Y3MnAlS7", "space_group": "P6_3", "property": "lattice thermal conductivity", "of": {"temperature_K": 600}, "method": {"name": "the phonons' Boltzmann equation with three-phonon, four-phonon and isotope scattering but none by spins, and wave-like tunnelling between branches, on forces from r²SCAN", "program": "The DFT code, phono3py 4.13 and FourPhonon 1.3, with our own scripts for the force constants", "known_error": "In our test of r²SCAN near 300 K on 7 crystals with such strongly damped phonons, it was typically a factor of 1.4 from the measured value, and mostly too low. None of those was a metal or a magnet, or held hydrogen."}, "notes": ["The crystal is taken as perfectly ordered, and any mixing of its elements on one kind of site, as in a solid solution, would usually lower the conductivity, and greatly if their masses differ widely.", "The conductivity is a mean over directions, for the perfect lattice as it is at 0 K, whether or not that survives to this temperature.", "The force constants were fitted to the forces in 58 randomly displaced supercells, with Born charges found by perturbation theory with PBEsol+U, on the crystal as relaxed in that, with a U of 3.9 eV on Mn.", "The forces are those of the antiferromagnetic state that was calculated, at 0 K. Heat that the spins carry is left out, and so is their scattering of phonons. That scattering would lower the lattice's part, above all where the spins are disordered. In our test at 300 K, MnF₂, MnO and MnTe, and NiO and Fe₂O₃ with a U, came out at 0.7 to 1.4 times their measured conductivities, but Cr₂O₃ at 3.4 times.", "The strongest bonds set the cubic forces' share, which says little of a loosely held atom.", "The carriers' medians are weighted by the heat that each mode carries, and that of the free path needn't be the product of the other two. These medians follow whichever modes still carry the heat, so more scattering can raise them.", "Branches are counted from the lowest at each wavevector.", "The phonons' mesh has 225 wavevectors, and a listed mode's share of the heat is that of all its equivalent wavevectors together. The modes nearest Γ also stand for the longer waves that the mesh misses, so their shares, and those of the lowest frequencies, depend on the mesh.", "Tunnelling between branches is in the conductivity, and is left out of the shares of the heat and of the medians.", "The grains' walls are taken to scatter every phonon. The values by axis within one grain have the bulk crystal's tunnelling.", "An element's sites are numbered in the order in which the structure lists them.", "The heat capacity and the diffusivity too are the vibrations' alone.", "Wavevectors q are in the reciprocal axes of the conventional cell.", "The remaining notes are on the crystal's structure and ground state.", "r²SCAN can choose the wrong magnetic order, or give one to a crystal that really has none."], "caution": "Some of these results are doubtful; see the notes after them.", "values": {"conductivity_W_per_m_K": 1.1, "conductivity_by_axis_W_per_m_K": {"a": 0.94, "b": 0.94, "c": 1.3}, "isotopically_pure_conductivity_W_per_m_K": 1.1, "conductivity_in_100_nm_grains_W_per_m_K": 0.93, "conductivity_by_axis_within_one_100_nm_grain_W_per_m_K": {"a": 0.83, "b": 0.83, "c": 1.1}, "frequency_below_which_heat_is_carried_in_100_nm_grains_cm-1": {"50%": 45, "90%": 120}, "percent_of_heat_by_the_lowest_three_branches_in_100_nm_grains": 79, "lattice_thermal_diffusivity_mm2_per_s": 0.55, "isochoric_heat_capacity_MJ_per_m3_K": 1.94, "heat_carriers": {"median_free_path_nm": 16, "median_speed_km_per_s": 2.8, "median_lifetime_ps": 4.8, "percent_of_heat_capacity_that_carries_half_the_heat": 0.41}, "frequency_below_which_heat_is_carried_cm-1": {"50%": 42, "90%": 100}, "percent_of_heat_by_frequency_cm-1": {"0 to 40": 38, "40 to 60": 40, "60 to 80": 9, "80 to 100": 4, "100 to 120": 2, "120 to 140": 2, "140 to 160": 1, "over 160": 5}, "percent_of_heat_by_branch": {"1": 33, "2": 26, "3": 24, "4": 2, "5": 1, "6": 0, "7 to 72": 13}, "modes_that_carry_the_most_heat": [{"branch": 3, "at": "q = (1/5, 0, 0)", "equivalent_wavevectors": 6, "frequency_cm-1": 41, "speed_km_per_s": 4.7, "lifetime_ps": 6.2, "percent_of_heat": 8.2}, {"branch": 1, "at": "q = (1/5, 0, 1/9)", "equivalent_wavevectors": 12, "frequency_cm-1": 29, "speed_km_per_s": 2.7, "lifetime_ps": 11, "percent_of_heat": 8.0}, {"branch": 3, "at": "q = (0, 0, 1/9)", "equivalent_wavevectors": 2, "frequency_cm-1": 32, "speed_km_per_s": 5.2, "lifetime_ps": 16, "percent_of_heat": 6.7}, {"branch": 3, "at": "q = (1/5, 0, 1/9)", "equivalent_wavevectors": 12, "frequency_cm-1": 53, "speed_km_per_s": 4.6, "lifetime_ps": 3.2, "percent_of_heat": 6.4}, {"branch": 2, "at": "q = (1/5, 0, 1/9)", "equivalent_wavevectors": 12, "frequency_cm-1": 32, "speed_km_per_s": 3.0, "lifetime_ps": 7.0, "percent_of_heat": 6.0}, {"branch": 1, "at": "q = (1/5, 0, 0)", "equivalent_wavevectors": 6, "frequency_cm-1": 25, "speed_km_per_s": 3.0, "lifetime_ps": 11, "percent_of_heat": 5.9}, {"branch": 2, "at": "q = (1/5, 0, 0)", "equivalent_wavevectors": 6, "frequency_cm-1": 26, "speed_km_per_s": 3.2, "lifetime_ps": 8.5, "percent_of_heat": 5.2}, {"branch": 1, "at": "q = (1/5, 0, 2/9)", "equivalent_wavevectors": 12, "frequency_cm-1": 42, "speed_km_per_s": 2.9, "lifetime_ps": 6.2, "percent_of_heat": 3.8}], "heat_capacity_weighted_anharmonic_linewidth_percent_of_frequency": 5.3, "cubic_forces_at_classical_thermal_displacements_percent_of_harmonic": 25, "four_phonon_percent_of_heat_carrying_phonons_scattering": 11, "tunnelling_percent_of_conductivity": 32}, "structure": {"cell": {"a": 9.683, "c": 6.148}, "sites": [["Y", "6c", 0.1514, 0.3799, 0], ["Mn", "2a", 0, 0, 0.3217], ["Al", "2b", "1/3", "2/3", 0.4241], ["S", "2b", "1/3", "2/3", 0.7875], ["S", "6c", 0.0934, 0.5733, 0.2679], ["S", "6c", 0.1043, 0.2425, 0.5876]], "relaxed_in": "r²SCAN", "starting_structure": "a calculated one from the Materials Project"}, "ground_state": {"method": "r²SCAN", "program": "dft", "energy_above_hull_meV_per_atom": 12, "magnetic_order": "antiferromagnetic"}, "notes_on_the_results": {"notes": ["The conductivity would be 8% higher without four-phonon scattering, and unchanged in the relaxation-time approximation.", "Our own correction for the longest sound waves, which phono3py's mesh samples poorly, gives 14% of the conductivity.", "Tunnelling isn't calculated again for the mean values without four-phonon scattering, with one isotope of each element and in grains, but is held at 0.34 W/(m K).", "By the fitted force constants, the lowest optical mode at Γ is 64 cm⁻¹, moving the atoms mostly perpendicular to c, with 81% of its kinetic energy on Y and 18% on S; and the lowest mode of the waves that double the cell, at M, is 53 cm⁻¹, moving the atoms mostly perpendicular to c, with 57% of its kinetic energy on Y, 30% on S (16% on S3 and 13% on S2) and 11% on Mn.", "At 600 K its phonons are strongly damped. Heat then also shifts their frequencies, which is left out, and can change the value by a third or more.", "A separate calculation of its harmonic spectrum, by frozen waves, found no imaginary mode at its own wavevectors.", "The remaining notes are on the crystal's structure and ground state.", "Without a U, the gap in r²SCAN of a compound with moments on an open d shell can be several times too narrow."]}, "run_times": {"this_property": ["Drawing of randomly displaced supercells: 2 s on 4 vCPUs (AMD EPYC).", "r²SCAN single point, 62 runs (spin-polarised): from 18 s (72 atoms, 3 k-points) to 2.6 min (120 atoms, 12 k-points) on 16 vCPUs (AMD EPYC), summing to 40 min.", "PBEsol+U single point (24 atoms, 36 k-points, spin-polarised): 29 s on 4 vCPUs (AMD EPYC).", "PBEsol+U single point (24 atoms, 96 k-points, spin-polarised): 15 s on 16 vCPUs (AMD EPYC).", "PBEsol+U relaxation (24 atoms, 36 k-points, spin-polarised, 6 steps): 20 s on 16 vCPUs (AMD EPYC).", "PBEsol+U single point with band energies, 3 runs (24 atoms, 96 k-points, spin-polarised): from 47 s (bands at 61 k-points) to 65 s (bands at 77 k-points) on 16 vCPUs (AMD EPYC), summing to 2.7 min.", "PBEsol+U DFPT permittivity and Born charges with their ground state (24 atoms, 45 k-points, 288-point k-mesh for the field's response in a reduced basis, spin-polarised): 11 min on 32 vCPUs (AMD EPYC).", "phono3py and FourPhonon, phonon Boltzmann transport with three-phonon scattering and randomly sampled four-phonon processes, after a fit of force constants to given forces (24 atoms, 225 three-phonon q-points): 3.0 min on 16 vCPUs (AMD EPYC).", "Together these used 18 vCPU-hours."]}}